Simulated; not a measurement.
{"material": "NbPt₂ on AlGaAs₂(001)", "family": "metallic compounds on III–V and II–VI semiconductors", "design": {"semiconductor": "AlGaAs2", "face": "(001)", "contact": "NbPt2"}, "name": "NbPt₂ on AlGaAs₂(001)", "semiconductor": "AlGaAs2", "semiconductor_face": "(001)", "contact": "NbPt2", "contact_structure": "relaxed from COD 1523673", "contact_space_group": "Immm", "spin": "none, so any magnetic order is left out", "terminating_element": null, "segregated_element": null, "method": "Periodic cells of alternating semiconductor and contact, each with two interfaces and its own orientation of the contact, which takes the strain. The learned potential PET-MAD chose each cell's endings and arrangement. Our DFT code then relaxed all but the semiconductor's middle in r²SCAN (PAW, 480 eV). A barrier joins r²SCAN's Fermi level to the bulk's HSE06 band edges through the electrostatic potential in that middle, with spin–orbit coupling in the valence edge. It and the interface energy are means of the cell's two interfaces. The interface energy is against the bulk semiconductor and the strained contact, whose strain energy is the learned potential's, at the chemical potentials given, which are in the middle of any range that is left free, and against the pure element for any added atoms. That with no reservoir has each cell at the potentials that favour it least, of those that the two crystals allow with the difference between the two mixed elements held as given. A relaxation has settled once its forces are under 0.12 eV/Å and the next step promises under 0.03 eV, or once they are under 0.35 eV/Å and two steps have gained under 0.03 eV.", "check_against_measurements": {"summary": "This method failed its comparison with measurements on such contacts. Against 47 published barriers of cleanly laid contacts on III–V crystals, nearly all pure metals and two on an antimony-covered face, it was 0.30 eV off (root mean square), and 0.19 eV too low on average. The difference between two contacts on one crystal was 0.22 eV off, which is worse than the 0.17 eV of predicting none, though the difference between two semiconductors under one metal did beat that. These compounds, the ordered alloys and interface energies are unchecked. So these values are this method's, and aren't known to be a real contact's.", "properties": {}}, "notes": ["arsenic's chemical potential is against its layers as r²SCAN relaxed them, which lie much further apart than in grey arsenic", "every interface is clean and at 0 K; the search lets the outer 3 to 4 Å of each crystal mix, which for a reactive metal can take up most or all of the contact, as that may be only 11 Å thick", "the search is short and can miss the lowest arrangement, and the barriers have no image lowering or band bending", "the k-mesh is shifted to leave out the zone's centre, so states at a band's very edge aren't sampled; a negative barrier means that the Fermi level lies in the band, and its size is rough", "VASP supplied the band edges' small steps from the k-mesh to the true extrema, and the spin–orbit shift", "the two mixed elements' chemical potentials differ as the energies of formation of AlAs and GaAs do, or as nearly as the contact allows", "AlGaAs₂ is an ordered crystal, which stands for the alloy with equal parts", "a parent compound's calculated gap is 0.2 to 0.4 eV too narrow, so this crystal's is probably narrower than the real alloy's"], "caution": "Some of these results are doubtful; see the notes after them.", "electron_barrier_eV": 0.79, "hole_barrier_eV": 0.95, "hse06_band_gap_eV": 1.74, "interface_energy_J_per_m2": 0.93, "interface_energy_with_no_reservoir_J_per_m2": 1.65, "values_are": "means over the cells", "cells_without_a_result": 0, "barrier_standard_error_eV": 0.09, "barrier_standard_error_is": "from these cells' scatter", "chemical_potentials_against_the_elements_eV": {"Al": -0.79, "Ga": -0.45, "As": -0.45, "Nb": -1.16, "Pt": -0.58}, "cells": [{"contact_face": "(001)", "contact_strains_percent": [1.1, -4.6], "area_angstrom2": 64.5, "formula": "Al23As32Ga17Nb18Pt48", "electron_barrier_eV": 0.73, "hole_barrier_eV": 1.01, "interface_energy_J_per_m2": 0.76, "k_mesh": [6, 2, 1], "largest_force_eV_per_angstrom": 0.062, "relaxation_settled": true, "thickest_mixed_layer_angstrom": 0.0, "contact_atoms": 66, "contact_atoms_over_3.6_angstrom_from_the_semiconductors": 42, "structure_from_the_learned_potential": {"lattice_angstrom": [[4.015, 4.015, 0.0], [-8.029, 8.029, 0.0], [-0.954, 0.949, 40.485]], "species": ["Nb", "Nb", "Nb", "Nb", "Nb", "Nb", "Pt", "Pt", "Pt", "Pt", "Pt", "Pt", "Pt", "Pt", "Pt", "Pt", "Pt", "Pt", "Ga", "Al", "Al", "Al", "Al", "Al", "As", "As", "As", "As", "Ga", "Ga", "Ga", "Ga", "As", "As", "As", "As", "Al", "Al", "Al", "Al", "As", "As", "As", "As", "Ga", "Ga", "Ga", "Ga", "As", "As", "As", "As", "Al", "Al", "Al", "Al", "As", "As", "As", "As", "Ga", "Ga", "Ga", "Ga", "As", "As", "As", "As", "Al", "Al", "Al", "Al", "As", "As", "As", "As", "Ga", "Ga", "Ga", "Ga", "As", "As", "As", "As", "Al", "Al", "Al", "Al", "Al", "Al", "Pt", "Pt", "Pt", "Pt", "Pt", "Pt", "Pt", "Pt", "Pt", "Pt", "Pt", "Pt", "Nb", "Nb", "Nb", "Nb", "Nb", "Nb", "Pt", "Pt", "Pt", "Pt", "Pt", "Pt", "Pt", "Pt", "Pt", "Pt", "Pt", "Pt", "Nb", "Nb", "Nb", "Nb", "Nb", "Nb", "Pt", "Pt", "Pt", "Pt", "Pt", "Pt", "Pt", "Pt", "Pt", "Pt", "Pt", "Pt"], "cartesian_positions_angstrom": [[-3.75, 9.769, -14.488], [1.623, 4.393, -14.513], [-5.755, 7.762, -14.508], [-1.055, 7.077, -14.472], [-3.068, 5.072, -14.466], [-0.378, 2.387, -14.498], [-0.682, 4.714, -13.083], [-4.073, 12.102, -13.065], [1.313, 6.693, -13.077], [-6.08, 10.092, -13.051], [-3.432, 7.434, -13.09], [-1.414, 9.468, -13.082], [-3.076, 5.036, -11.458], [1.648, 4.341, -11.378], [-0.415, 2.43, -11.217], [-5.761, 7.799, -11.393], [-1.072, 7.14, -11.465], [-3.71, 9.724, -11.249], [-0.805, 4.825, -10.427], [-4.065, 12.1, -10.456], [-3.368, 7.343, -10.497], [-5.436, 5.446, -10.415], [-2.731, 2.69, -10.449], [-6.058, 10.083, -10.219], [0.057, 2.054, -8.62], [-4.102, 10.002, -8.631], [0.113, 6.014, -8.439], [-4.048, 6.017, -8.493], [-4.004, 12.046, -7.213], [0.086, 4.003, -7.059], [-4.095, 8.028, -7.095], [-4.034, 4.019, -7.045], [-2.056, 8.043, -5.68], [-6.079, 8.042, -5.682], [2.081, 3.998, -5.675], [-1.978, 4.006, -5.684], [-2.007, 6.022, -4.256], [-2.007, 10.037, -4.256], [2.007, 2.007, -4.256], [2.007, 6.022, -4.256], [0.0, 6.022, -2.844], [-4.015, 6.022, -2.844], [-4.015, 10.037, -2.844], [0.0, 2.007, -2.844], [0.0, 8.029, -1.422], [-4.015, 8.029, -1.422], [0.0, 0.0, -1.422], [0.0, 4.015, -1.422], [-2.007, 8.029, 0.0], [-6.022, 8.029, 0.0], [2.007, 4.015, 0.0], [-2.007, 4.015, 0.0], [-2.007, 6.022, 1.411], [-2.007, 10.037, 1.411], [2.007, 2.007, 1.411], [2.007, 6.022, 1.411], [0.0, 6.022, 2.822], [-4.015, 6.022, 2.822], [-4.015, 10.037, 2.822], [0.0, 2.007, 2.822], [0.0, 8.029, 4.245], [-4.015, 8.029, 4.245], [0.0, 0.0, 4.245], [0.0, 4.015, 4.245], [-2.007, 8.026, 5.667], [-6.02, 8.007, 5.681], [2.008, 4.011, 5.68], [-2.01, 4.031, 5.681], [1.992, 6.033, 7.067], [-6.012, 10.019, 7.068], [-5.995, 5.995, 7.091], [-2.038, 6.042, 7.092], [-0.004, 2.002, 8.467], [-3.99, 9.95, 8.492], [-0.029, 6.095, 8.494], [-4.016, 6.016, 8.574], [-4.025, 11.985, 9.813], [0.011, 4.062, 9.818], [-3.985, 4.026, 10.02], [-4.05, 8.004, 10.022], [2.009, 3.996, 11.193], [-6.147, 8.026, 11.425], [-1.892, 4.001, 11.424], [-2.011, 8.018, 11.48], [-2.294, 10.243, 13.064], [-1.737, 5.809, 13.06], [2.923, 5.042, 13.198], [1.07, 2.992, 13.208], [-4.366, 8.333, 13.285], [-3.682, 3.704, 13.283], [-6.752, 8.709, 14.0], [-1.302, 3.333, 14.008], [-4.622, 10.665, 14.166], [-2.017, 8.027, 14.172], [0.588, 5.387, 14.172], [-4.023, 6.018, 14.205], [3.0, 5.017, 15.814], [1.002, 3.013, 15.816], [-6.358, 6.377, 15.836], [-1.688, 5.67, 15.838], [-4.376, 8.368, 15.861], [0.346, 7.692, 15.861], [-2.017, 8.028, 17.242], [0.665, 5.342, 17.25], [-1.343, 3.343, 17.246], [-4.025, 6.021, 17.274], [-4.699, 10.714, 17.251], [-6.705, 8.698, 17.248], [-4.358, 8.367, 18.683], [-1.676, 5.686, 18.674], [0.997, 3.01, 18.673], [-2.353, 10.371, 18.674], [0.329, 7.69, 18.683], [3.003, 5.019, 18.672], [-4.021, 6.023, 20.202], [-1.344, 3.347, 20.2], [-6.699, 8.699, 20.198], [-2.014, 8.03, 20.2], [0.663, 5.352, 20.203], [-4.692, 10.709, 20.203], [0.326, 7.695, 21.624], [3.003, 5.018, 21.623], [-2.349, 10.369, 21.622], [-1.682, 5.688, 21.622], [0.996, 3.01, 21.623], [-4.356, 8.363, 21.623], [-4.022, 6.023, 23.046], [-1.347, 3.349, 23.048], [-6.692, 8.693, 23.043], [-2.012, 8.029, 23.047], [0.659, 5.357, 23.045], [-4.685, 10.701, 23.048], [0.327, 7.7, 24.577], [3.006, 5.019, 24.556], [-2.346, 10.369, 24.578], [-1.684, 5.692, 24.573], [0.999, 3.011, 24.561], [-4.351, 8.362, 24.575]]}, "structure_relaxed_in_r2scan": {"lattice_angstrom": [[4.015, 4.015, 0.0], [-8.029, 8.029, 0.0], [-0.968, 0.957, 40.432]], "species": ["Nb", "Nb", "Nb", "Nb", "Nb", "Nb", "Pt", "Pt", "Pt", "Pt", "Pt", "Pt", "Pt", "Pt", "Pt", "Pt", "Pt", "Pt", "Ga", "Al", "Al", "Al", "Al", "Al", "As", "As", "As", "As", "Ga", "Ga", "Ga", "Ga", "As", "As", "As", "As", "Al", "Al", "Al", "Al", "As", "As", "As", "As", "Ga", "Ga", "Ga", "Ga", "As", "As", "As", "As", "Al", "Al", "Al", "Al", "As", "As", "As", "As", "Ga", "Ga", "Ga", "Ga", "As", "As", "As", "As", "Al", "Al", "Al", "Al", "As", "As", "As", "As", "Ga", "Ga", "Ga", "Ga", "As", "As", "As", "As", "Al", "Al", "Al", "Al", "Al", "Al", "Pt", "Pt", "Pt", "Pt", "Pt", "Pt", "Pt", "Pt", "Pt", "Pt", "Pt", "Pt", "Nb", "Nb", "Nb", "Nb", "Nb", "Nb", "Pt", "Pt", "Pt", "Pt", "Pt", "Pt", "Pt", "Pt", "Pt", "Pt", "Pt", "Pt", "Nb", "Nb", "Nb", "Nb", "Nb", "Nb", "Pt", "Pt", "Pt", "Pt", "Pt", "Pt", "Pt", "Pt", "Pt", "Pt", "Pt", "Pt"], "cartesian_positions_angstrom": [[-3.74, 9.764, -14.487], [1.628, 4.389, -14.488], [-5.741, 7.754, -14.493], [-1.037, 7.067, -14.464], [-3.07, 5.074, -14.462], [-0.366, 2.379, -14.489], [-0.682, 4.719, -13.069], [-4.063, 12.097, -13.06], [1.318, 6.686, -13.068], [-6.068, 10.083, -13.045], [-3.422, 7.426, -13.075], [-1.406, 9.469, -13.069], [-3.076, 5.023, -11.466], [1.645, 4.331, -11.375], [-0.4, 2.422, -11.252], [-5.739, 7.797, -11.38], [-1.055, 7.147, -11.451], [-3.703, 9.717, -11.27], [-0.796, 4.819, -10.447], [-4.057, 12.094, -10.496], [-3.351, 7.326, -10.495], [-5.427, 5.459, -10.41], [-2.709, 2.672, -10.458], [-6.048, 10.073, -10.205], [0.075, 2.024, -8.595], [-4.101, 10.02, -8.601], [0.124, 5.998, -8.441], [-4.071, 6.049, -8.461], [-4.005, 12.043, -7.188], [0.086, 3.988, -7.067], [-4.115, 8.047, -7.078], [-4.039, 4.018, -7.066], [-2.055, 8.044, -5.681], [-6.082, 8.045, -5.651], [2.069, 3.997, -5.66], [-1.982, 4.005, -5.689], [-2.007, 6.022, -4.256], [-2.007, 10.037, -4.256], [2.007, 2.007, -4.256], [2.007, 6.022, -4.256], [0.0, 6.022, -2.844], [-4.015, 6.022, -2.844], [-4.015, 10.037, -2.844], [0.0, 2.007, -2.844], [0.0, 8.029, -1.422], [-4.015, 8.029, -1.422], [0.0, 0.0, -1.422], [0.0, 4.015, -1.422], [-2.007, 8.029, 0.0], [-6.022, 8.029, 0.0], [2.007, 4.015, 0.0], [-2.007, 4.015, 0.0], [-2.007, 6.022, 1.411], [-2.007, 10.037, 1.411], [2.007, 2.007, 1.411], [2.007, 6.022, 1.411], [0.0, 6.022, 2.822], [-4.015, 6.022, 2.822], [-4.015, 10.037, 2.822], [0.0, 2.007, 2.822], [0.0, 8.029, 4.245], [-4.015, 8.029, 4.245], [0.0, 0.0, 4.245], [0.0, 4.015, 4.245], [-2.008, 8.027, 5.651], [-6.023, 8.02, 5.668], [2.007, 4.012, 5.675], [-2.006, 4.02, 5.668], [2.001, 6.028, 7.087], [-6.018, 10.025, 7.088], [-6.014, 6.003, 7.077], [-2.018, 6.035, 7.077], [-0.002, 2.004, 8.499], [-3.993, 9.956, 8.491], [-0.025, 6.094, 8.49], [-4.016, 6.016, 8.497], [-4.021, 11.978, 9.851], [0.003, 4.074, 9.852], [-4.004, 4.063, 9.992], [-4.03, 7.968, 9.991], [2.006, 4.006, 11.219], [-6.089, 7.998, 11.386], [-1.944, 4.034, 11.386], [-2.01, 8.024, 11.444], [-2.282, 10.237, 13.054], [-1.752, 5.82, 13.048], [2.914, 5.048, 13.247], [1.08, 2.981, 13.25], [-4.377, 8.35, 13.32], [-3.674, 3.694, 13.317], [-6.75, 8.695, 14.071], [-1.301, 3.347, 14.066], [-4.613, 10.68, 14.183], [-2.018, 8.028, 14.224], [0.576, 5.378, 14.18], [-4.024, 6.021, 14.196], [2.989, 5.019, 15.836], [1.005, 3.012, 15.835], [-6.353, 6.375, 15.846], [-1.695, 5.67, 15.846], [-4.386, 8.362, 15.867], [0.35, 7.695, 15.865], [-2.017, 8.029, 17.25], [0.667, 5.339, 17.257], [-1.352, 3.356, 17.266], [-4.025, 6.022, 17.287], [-4.704, 10.721, 17.259], [-6.698, 8.688, 17.264], [-4.364, 8.364, 18.697], [-1.684, 5.682, 18.689], [1.0, 3.016, 18.681], [-2.348, 10.377, 18.69], [0.329, 7.695, 18.698], [2.994, 5.015, 18.682], [-4.025, 6.024, 20.193], [-1.344, 3.342, 20.188], [-6.706, 8.704, 20.182], [-2.016, 8.03, 20.187], [0.657, 5.353, 20.187], [-4.694, 10.709, 20.19], [0.324, 7.696, 21.61], [3.0, 5.02, 21.612], [-2.351, 10.372, 21.608], [-1.683, 5.69, 21.612], [0.994, 3.012, 21.613], [-4.36, 8.364, 21.61], [-4.023, 6.021, 23.039], [-1.354, 3.354, 23.036], [-6.697, 8.696, 23.029], [-2.02, 8.035, 23.036], [0.657, 5.355, 23.033], [-4.689, 10.701, 23.037], [0.318, 7.693, 24.532], [3.0, 5.021, 24.515], [-2.347, 10.378, 24.535], [-1.679, 5.696, 24.538], [0.993, 3.013, 24.52], [-4.363, 8.361, 24.534]]}}, {"contact_face": "(001)", "contact_strains_percent": [1.1, -4.7], "area_angstrom2": 96.7, "formula": "Al33As48Ga25Nb27Pt66", "electron_barrier_eV": 0.88, "hole_barrier_eV": 0.85, "interface_energy_J_per_m2": 0.71, "depth_of_the_deepest_atom_whose_bonding_differs_from_the_bulks_angstrom": 4.1, "k_mesh": [4, 2, 1], "largest_force_eV_per_angstrom": 0.103, "relaxation_settled": true, "thickest_mixed_layer_angstrom": 1.9, "contact_atoms": 93, "contact_atoms_over_3.6_angstrom_from_the_semiconductors": 49, "structure_from_the_learned_potential": {"lattice_angstrom": [[8.029, 0.0, 0.0], [0.0, 12.044, 0.0], [-2.289, 4.838, 39.478]], "species": ["Nb", "Nb", "Nb", "Nb", "Nb", "Nb", "Nb", "Nb", "Nb", "Pt", "Pt", "Pt", "Pt", "Pt", "Pt", "Pt", "Pt", "Pt", "Al", "Al", "Ga", "Al", "Pt", "Pt", "Pt", "Al", "Al", "Al", "Al", "Pt", "Pt", "Pt", "As", "As", "As", "As", "As", "As", "Ga", "Ga", "Ga", "Ga", "Ga", "Ga", "As", "As", "As", "As", "As", "As", "Al", "Al", "Al", "Al", "Al", "Al", "As", "As", "As", "As", "As", "As", "Ga", "Ga", "Ga", "Ga", "Ga", "Ga", "As", "As", "As", "As", "As", "As", "Al", "Al", "Al", "Al", "Al", "Al", "As", "As", "As", "As", "As", "As", "Ga", "Ga", "Ga", "Ga", "Ga", "Ga", "As", "As", "As", "As", "As", "As", "Al", "Al", "Al", "Al", "Al", "Al", "As", "As", "As", "As", "As", "As", "Ga", "Ga", "Ga", "Ga", "Ga", "Ga", "As", "As", "As", "As", "As", "As", "Pt", "Pt", "Pt", "Pt", "Pt", "Pt", "Al", "Al", "Al", "Al", "Al", "Al", "Al", "Al", "Pt", "Pt", "Pt", "Pt", "Pt", "Pt", "Pt", "Pt", "Pt", "Nb", "Nb", "Nb", "Nb", "Nb", "Nb", "Nb", "Nb", "Nb", "Pt", "Pt", "Pt", "Pt", "Pt", "Pt", "Pt", "Pt", "Pt", "Pt", "Pt", "Pt", "Pt", "Pt", "Pt", "Pt", "Pt", "Pt", "Nb", "Nb", "Nb", "Nb", "Nb", "Nb", "Nb", "Nb", "Nb", "Pt", "Pt", "Pt", "Pt", "Pt", "Pt", "Pt", "Pt", "Pt", "Pt", "Pt", "Pt", "Pt", "Pt", "Pt", "Pt", "Pt", "Pt"], "cartesian_positions_angstrom": [[0.304, 7.85, -13.992], [3.877, 9.083, -13.973], [5.646, 3.872, -13.991], [6.568, 1.025, -13.974], [3.051, 11.882, -13.895], [1.182, 5.028, -13.917], [2.126, 2.414, -13.917], [4.764, 6.459, -13.824], [7.446, 10.448, -13.761], [0.802, 0.438, -12.411], [3.361, 4.391, -12.406], [2.293, 7.053, -12.391], [6.104, 8.388, -12.373], [7.727, 3.042, -12.369], [7.079, 5.779, -12.377], [1.871, 9.856, -12.296], [5.06, 11.017, -12.295], [4.917, 2.032, -12.14], [0.212, 7.961, -11.081], [1.853, 2.726, -11.082], [3.918, 8.798, -11.003], [6.873, 0.927, -10.978], [7.483, 10.413, -10.958], [4.639, 6.368, -10.913], [3.061, 0.428, -10.899], [5.894, 4.072, -10.804], [2.261, 5.839, -10.225], [1.684, 10.737, -9.904], [5.433, 11.024, -9.692], [0.184, 4.158, -9.657], [3.648, 3.91, -9.579], [5.092, 1.378, -9.184], [0.265, 6.6, -9.019], [2.673, 1.737, -8.793], [7.464, 1.89, -8.628], [3.623, 9.826, -8.557], [4.917, 6.116, -8.479], [7.705, 10.2, -8.405], [4.19, 0.058, -7.205], [7.958, 3.941, -7.173], [3.939, 7.889, -7.102], [4.015, 4.189, -7.136], [-0.019, 8.116, -7.093], [0.06, 0.096, -6.994], [6.061, -0.002, -5.609], [6.0, 4.005, -5.683], [5.991, 8.028, -5.677], [2.129, 0.014, -5.699], [1.974, 4.026, -5.738], [1.972, 8.022, -5.655], [6.022, 10.037, -4.256], [6.022, 2.007, -4.256], [6.022, 6.022, -4.256], [2.007, 10.037, -4.256], [2.007, 2.007, -4.256], [2.007, 6.022, -4.256], [0.0, 10.037, -2.844], [0.0, 2.007, -2.844], [0.0, 6.022, -2.844], [4.015, 10.037, -2.844], [4.015, 2.007, -2.844], [4.015, 6.022, -2.844], [0.0, 0.0, -1.422], [8.029, 4.015, -1.422], [8.029, 8.029, -1.422], [4.015, 12.044, -1.422], [4.015, 4.015, -1.422], [4.015, 8.029, -1.422], [6.022, 0.0, 0.0], [6.022, 4.015, 0.0], [6.022, 8.029, 0.0], [2.007, 0.0, 0.0], [2.007, 4.015, 0.0], [2.007, 8.029, 0.0], [6.022, 10.037, 1.411], [6.022, 2.007, 1.411], [6.022, 6.022, 1.411], [2.007, 10.037, 1.411], [2.007, 2.007, 1.411], [2.007, 6.022, 1.411], [0.0, 10.037, 2.822], [0.0, 2.007, 2.822], [0.0, 6.022, 2.822], [4.015, 10.037, 2.822], [4.015, 2.007, 2.822], [4.015, 6.022, 2.822], [0.0, 0.0, 4.245], [8.029, 4.015, 4.245], [8.029, 8.029, 4.245], [4.015, 12.044, 4.245], [4.015, 4.015, 4.245], [4.015, 8.029, 4.245], [6.017, -0.028, 5.675], [6.024, 4.009, 5.657], [6.019, 8.044, 5.691], [2.012, -0.004, 5.67], [2.006, 4.001, 5.664], [2.01, 8.044, 5.671], [6.005, 1.993, 7.047], [2.002, 6.02, 7.048], [6.032, 6.014, 7.065], [2.001, 1.996, 7.085], [2.022, 10.048, 7.102], [6.015, 10.04, 7.15], [4.008, 6.001, 8.451], [7.993, 1.953, 8.464], [0.013, 6.018, 8.469], [4.023, 2.003, 8.494], [0.036, 10.041, 8.544], [3.986, 10.052, 8.583], [7.999, 3.973, 9.817], [3.984, 4.02, 9.891], [4.024, 7.963, 9.919], [0.058, 8.007, 9.931], [7.997, 0.003, 9.979], [3.973, 0.055, 9.991], [6.052, 8.055, 11.295], [6.027, 4.16, 11.306], [1.931, 3.92, 11.327], [2.056, 7.747, 11.408], [5.982, 11.993, 11.42], [1.967, 0.356, 11.438], [2.092, 10.071, 12.268], [6.513, 2.116, 12.69], [6.3, 6.138, 12.78], [5.649, 9.932, 12.88], [1.824, 5.767, 12.904], [1.874, 2.198, 13.199], [7.984, 10.184, 13.436], [4.318, 2.706, 13.423], [7.952, 4.14, 13.501], [4.164, 5.888, 13.917], [3.314, 8.786, 13.977], [2.397, 11.787, 14.045], [6.013, 0.156, 14.115], [8.069, 7.141, 14.159], [5.515, 7.892, 14.993], [3.107, 4.014, 15.233], [0.207, 11.907, 15.344], [4.544, 10.562, 15.379], [7.34, 2.518, 15.336], [3.918, 1.261, 15.362], [1.103, 9.222, 15.382], [6.486, 5.261, 15.395], [2.199, 6.699, 15.441], [1.589, 1.942, 16.737], [0.727, 4.58, 16.775], [6.885, 9.958, 16.829], [5.178, 3.281, 16.908], [4.318, 5.946, 16.97], [7.8, 7.293, 16.959], [2.448, 11.315, 16.977], [3.419, 8.603, 16.994], [6.027, 0.572, 16.988], [5.626, 7.96, 18.311], [2.025, 6.595, 18.254], [6.545, 5.263, 18.267], [4.705, 10.63, 18.291], [1.121, 9.289, 18.26], [3.787, 1.274, 18.254], [0.24, 11.969, 18.255], [2.909, 3.921, 18.206], [7.436, 2.603, 18.221], [3.355, 8.609, 19.815], [7.858, 7.28, 19.824], [4.267, 5.927, 19.794], [2.471, 11.291, 19.813], [6.95, 9.975, 19.805], [1.584, 1.92, 19.79], [6.046, 0.609, 19.806], [0.72, 4.6, 19.793], [5.167, 3.266, 19.77], [1.136, 9.29, 21.247], [5.608, 7.94, 21.228], [2.048, 6.597, 21.244], [0.246, 11.966, 21.234], [4.712, 10.637, 21.235], [7.394, 2.609, 21.216], [3.814, 1.263, 21.231], [6.512, 5.261, 21.231], [2.939, 3.912, 21.217], [3.385, 8.621, 22.651], [7.834, 7.269, 22.668], [4.281, 5.922, 22.647], [2.479, 11.3, 22.657], [6.93, 9.948, 22.666], [1.576, 1.924, 22.654], [6.062, 0.605, 22.651], [0.717, 4.599, 22.654], [5.169, 3.259, 22.646], [1.14, 9.294, 24.18], [5.593, 7.916, 24.202], [2.065, 6.624, 24.2], [0.245, 11.944, 24.201], [4.715, 10.651, 24.183], [7.398, 2.627, 24.236], [3.813, 1.259, 24.189], [6.513, 5.242, 24.205], [2.945, 3.912, 24.215]]}, "structure_relaxed_in_r2scan": {"lattice_angstrom": [[8.029, 0.0, 0.0], [0.0, 12.044, 0.0], [-2.31, 4.749, 39.4]], "species": ["Nb", "Nb", "Nb", "Nb", "Nb", "Nb", "Nb", "Nb", "Nb", "Pt", "Pt", "Pt", "Pt", "Pt", "Pt", "Pt", "Pt", "Pt", "Al", "Al", "Ga", "Al", "Pt", "Pt", "Pt", "Al", "Al", "Al", "Al", "Pt", "Pt", "Pt", "As", "As", "As", "As", "As", "As", "Ga", "Ga", "Ga", "Ga", "Ga", "Ga", "As", "As", "As", "As", "As", "As", "Al", "Al", "Al", "Al", "Al", "Al", "As", "As", "As", "As", "As", "As", "Ga", "Ga", "Ga", "Ga", "Ga", "Ga", "As", "As", "As", "As", "As", "As", "Al", "Al", "Al", "Al", "Al", "Al", "As", "As", "As", "As", "As", "As", "Ga", "Ga", "Ga", "Ga", "Ga", "Ga", "As", "As", "As", "As", "As", "As", "Al", "Al", "Al", "Al", "Al", "Al", "As", "As", "As", "As", "As", "As", "Ga", "Ga", "Ga", "Ga", "Ga", "Ga", "As", "As", "As", "As", "As", "As", "Pt", "Pt", "Pt", "Pt", "Pt", "Pt", "Al", "Al", "Al", "Al", "Al", "Al", "Al", "Al", "Pt", "Pt", "Pt", "Pt", "Pt", "Pt", "Pt", "Pt", "Pt", "Nb", "Nb", "Nb", "Nb", "Nb", "Nb", "Nb", "Nb", "Nb", "Pt", "Pt", "Pt", "Pt", "Pt", "Pt", "Pt", "Pt", "Pt", "Pt", "Pt", "Pt", "Pt", "Pt", "Pt", "Pt", "Pt", "Pt", "Nb", "Nb", "Nb", "Nb", "Nb", "Nb", "Nb", "Nb", "Nb", "Pt", "Pt", "Pt", "Pt", "Pt", "Pt", "Pt", "Pt", "Pt", "Pt", "Pt", "Pt", "Pt", "Pt", "Pt", "Pt", "Pt", "Pt"], "cartesian_positions_angstrom": [[0.326, 7.9, -13.957], [3.897, 9.191, -13.963], [5.636, 3.91, -13.941], [6.557, 1.134, -13.924], [3.047, 11.961, -13.848], [1.202, 5.157, -13.876], [2.126, 2.522, -13.884], [4.784, 6.531, -13.834], [7.472, 10.539, -13.781], [0.766, 0.527, -12.43], [3.363, 4.498, -12.385], [2.36, 7.16, -12.372], [6.13, 8.471, -12.43], [7.794, 3.169, -12.356], [7.033, 5.842, -12.434], [1.874, 9.963, -12.297], [5.128, 11.114, -12.349], [4.878, 2.139, -12.042], [0.181, 7.907, -11.068], [1.866, 2.725, -11.042], [3.935, 8.92, -11.019], [6.912, 1.036, -10.921], [7.497, 10.464, -10.981], [4.752, 6.506, -10.952], [3.072, 0.391, -10.956], [5.945, 4.173, -10.774], [2.389, 5.918, -10.202], [1.695, 10.732, -9.854], [5.42, 11.052, -9.743], [0.142, 4.141, -9.588], [3.661, 3.877, -9.605], [5.062, 1.367, -9.172], [0.359, 6.573, -9.021], [2.619, 1.701, -8.802], [7.428, 1.867, -8.586], [3.643, 9.83, -8.538], [4.833, 6.1, -8.5], [7.702, 10.183, -8.416], [4.188, 0.052, -7.2], [7.954, 3.939, -7.14], [3.918, 7.878, -7.096], [4.027, 4.101, -7.166], [-0.027, 8.074, -7.114], [0.054, 0.073, -6.996], [6.058, -0.005, -5.602], [5.992, 4.005, -5.685], [5.983, 8.019, -5.689], [2.125, 0.006, -5.697], [1.986, 4.015, -5.74], [1.956, 8.023, -5.651], [6.022, 10.037, -4.256], [6.022, 2.007, -4.256], [6.022, 6.022, -4.256], [2.007, 10.037, -4.256], [2.007, 2.007, -4.256], [2.007, 6.022, -4.256], [0.0, 10.037, -2.844], [0.0, 2.007, -2.844], [0.0, 6.022, -2.844], [4.015, 10.037, -2.844], [4.015, 2.007, -2.844], [4.015, 6.022, -2.844], [0.0, 0.0, -1.422], [8.029, 4.015, -1.422], [8.029, 8.029, -1.422], [4.015, 12.044, -1.422], [4.015, 4.015, -1.422], [4.015, 8.029, -1.422], [6.022, 0.0, 0.0], [6.022, 4.015, 0.0], [6.022, 8.029, 0.0], [2.007, 0.0, 0.0], [2.007, 4.015, 0.0], [2.007, 8.029, 0.0], [6.022, 10.037, 1.411], [6.022, 2.007, 1.411], [6.022, 6.022, 1.411], [2.007, 10.037, 1.411], [2.007, 2.007, 1.411], [2.007, 6.022, 1.411], [0.0, 10.037, 2.822], [0.0, 2.007, 2.822], [0.0, 6.022, 2.822], [4.015, 10.037, 2.822], [4.015, 2.007, 2.822], [4.015, 6.022, 2.822], [0.0, 0.0, 4.245], [8.029, 4.015, 4.245], [8.029, 8.029, 4.245], [4.015, 12.044, 4.245], [4.015, 4.015, 4.245], [4.015, 8.029, 4.245], [6.021, -0.033, 5.671], [6.028, 4.017, 5.662], [6.024, 8.057, 5.687], [2.013, 0.001, 5.667], [2.009, 4.009, 5.671], [2.011, 8.052, 5.667], [6.02, 1.987, 7.045], [2.013, 6.035, 7.058], [6.045, 6.033, 7.071], [2.01, 1.998, 7.092], [2.03, 10.056, 7.106], [6.032, 10.044, 7.167], [4.025, 6.033, 8.457], [8.002, 1.955, 8.474], [0.025, 6.049, 8.488], [4.041, 2.004, 8.49], [0.06, 10.051, 8.566], [3.998, 10.066, 8.59], [7.971, 3.985, 9.819], [3.986, 4.032, 9.867], [4.059, 7.992, 9.94], [0.111, 8.025, 9.984], [8.023, 0.015, 10.014], [4.015, 0.064, 10.01], [6.091, 8.093, 11.322], [5.994, 4.194, 11.288], [1.936, 3.945, 11.248], [2.129, 7.747, 11.463], [6.018, 12.005, 11.445], [2.015, 0.384, 11.46], [2.067, 10.097, 12.262], [6.56, 2.156, 12.605], [6.25, 6.156, 12.768], [5.698, 9.974, 12.898], [1.838, 5.704, 12.892], [2.023, 2.295, 13.129], [8.001, 10.19, 13.499], [4.432, 2.814, 13.453], [7.918, 4.158, 13.531], [4.137, 5.934, 13.959], [3.27, 8.792, 14.014], [2.362, 11.854, 14.069], [6.063, 0.26, 14.119], [8.067, 7.029, 14.169], [5.558, 7.956, 14.83], [3.098, 3.996, 15.255], [0.198, 11.864, 15.382], [4.545, 10.591, 15.353], [7.322, 2.496, 15.328], [3.953, 1.298, 15.342], [1.069, 9.167, 15.423], [6.43, 5.243, 15.404], [2.173, 6.66, 15.456], [1.571, 1.934, 16.7], [0.715, 4.562, 16.776], [6.862, 9.907, 16.836], [5.172, 3.269, 16.903], [4.309, 5.974, 16.971], [7.763, 7.283, 16.958], [2.446, 11.29, 16.955], [3.439, 8.584, 16.948], [6.018, 0.519, 16.984], [5.613, 7.941, 18.336], [2.017, 6.589, 18.236], [6.534, 5.238, 18.247], [4.688, 10.619, 18.27], [1.117, 9.269, 18.235], [3.767, 1.268, 18.218], [0.24, 11.951, 18.225], [2.91, 3.922, 18.188], [7.418, 2.568, 18.197], [3.344, 8.601, 19.795], [7.848, 7.261, 19.805], [4.257, 5.914, 19.784], [2.46, 11.282, 19.774], [6.946, 9.968, 19.783], [1.576, 1.917, 19.767], [6.033, 0.601, 19.768], [0.707, 4.582, 19.766], [5.154, 3.252, 19.743], [1.126, 9.288, 21.221], [5.599, 7.934, 21.212], [2.034, 6.589, 21.215], [0.236, 11.963, 21.199], [4.703, 10.626, 21.198], [7.382, 2.594, 21.178], [3.809, 1.254, 21.198], [6.502, 5.251, 21.196], [2.929, 3.906, 21.181], [3.372, 8.608, 22.617], [7.818, 7.267, 22.631], [4.268, 5.918, 22.627], [2.472, 11.29, 22.593], [6.923, 9.94, 22.627], [1.57, 1.92, 22.62], [6.052, 0.596, 22.615], [0.701, 4.593, 22.605], [5.161, 3.26, 22.594], [1.135, 9.285, 24.133], [5.575, 7.918, 24.169], [2.032, 6.608, 24.147], [0.248, 11.949, 24.143], [4.702, 10.633, 24.111], [7.385, 2.616, 24.176], [3.81, 1.247, 24.121], [6.507, 5.25, 24.16], [2.933, 3.908, 24.159]]}}, {"contact_face": "(010)", "contact_strains_percent": [1.1, -0.0], "area_angstrom2": 48.4, "formula": "Al16As26Ga13Nb14Pt30", "electron_barrier_eV": 0.97, "hole_barrier_eV": 0.77, "interface_energy_J_per_m2": 1.16, "rough_electron_barriers_at_the_semiconductors_upper_and_lower_faces_from_the_field_in_its_middle_eV": [0.66, 1.28], "k_mesh": [6, 4, 1], "largest_force_eV_per_angstrom": 0.095, "relaxation_settled": true, "thickest_mixed_layer_angstrom": 0.5, "contact_atoms": 44, "contact_atoms_over_3.6_angstrom_from_the_semiconductors": 29, "structure_from_the_learned_potential": {"lattice_angstrom": [[4.015, 4.015, 0.0], [-8.029, 4.015, 0.0], [3.896, -1.952, 39.572]], "species": ["Pt", "Pt", "Nb", "Pt", "Pt", "Nb", "Nb", "Nb", "Pt", "Pt", "Pt", "Pt", "Al", "Ga", "As", "As", "Al", "Pt", "Al", "As", "As", "As", "Ga", "Ga", "Ga", "As", "As", "As", "Al", "Al", "Al", "As", "As", "As", "Ga", "Ga", "Ga", "As", "As", "As", "Al", "Al", "Al", "As", "As", "As", "Ga", "Ga", "Ga", "As", "As", "As", "Al", "Al", "Al", "As", "As", "As", "Ga", "Ga", "Ga", "As", "As", "As", "Al", "Pt", "Al", "Al", "Al", "Pt", "Pt", "Pt", "Pt", "Nb", "Nb", "Nb", "Nb", "Pt", "Pt", "Pt", "Pt", "Nb", "Nb", "Pt", "Pt", "Pt", "Pt", "Nb", "Nb", "Pt", "Pt", "Pt", "Pt", "Nb", "Nb", "Pt", "Pt", "Pt", "Pt"], "cartesian_positions_angstrom": [[-1.963, 3.952, -14.854], [0.05, 5.968, -14.818], [0.062, 1.933, -14.794], [-3.974, 5.957, -14.784], [-5.974, 3.963, -14.775], [2.083, 3.934, -14.762], [-1.944, 5.921, -12.943], [-3.947, 3.905, -12.882], [0.06, 3.916, -12.847], [-1.935, 1.981, -12.776], [-3.914, 7.931, -12.674], [-5.878, 5.929, -12.629], [0.118, 1.933, -11.201], [1.947, 4.074, -11.133], [-2.028, 4.101, -10.904], [-5.795, 3.749, -10.9], [-4.001, 6.071, -10.845], [-0.103, 5.807, -10.796], [-2.183, 2.109, -9.24], [0.16, 2.005, -8.633], [-4.462, 6.04, -8.499], [-0.412, 6.028, -8.33], [-3.93, 7.984, -7.191], [-3.993, 4.11, -7.102], [0.078, 3.993, -7.071], [-6.008, 4.021, -5.658], [2.092, 4.022, -5.675], [-1.98, 4.001, -5.67], [-2.007, 6.022, -4.256], [2.007, 2.007, -4.256], [-2.007, 2.007, -4.256], [0.0, 6.022, -2.844], [-4.015, 6.022, -2.844], [0.0, 2.007, -2.844], [-4.015, 4.015, -1.422], [0.0, 0.0, -1.422], [0.0, 4.015, -1.422], [-6.022, 4.015, 0.0], [2.007, 4.015, 0.0], [-2.007, 4.015, 0.0], [-2.007, 6.022, 1.411], [2.007, 2.007, 1.411], [-2.007, 2.007, 1.411], [0.0, 6.022, 2.822], [-4.015, 6.022, 2.822], [0.0, 2.007, 2.822], [-4.015, 4.015, 4.245], [0.0, 0.0, 4.245], [0.0, 4.015, 4.245], [-6.021, 4.022, 5.684], [2.008, 4.02, 5.676], [-2.008, 3.988, 5.678], [-1.997, 6.005, 7.048], [1.979, 2.027, 7.08], [-2.0, 1.991, 7.106], [-4.011, 6.038, 8.453], [-0.012, 5.952, 8.503], [-0.004, 2.023, 8.568], [-4.073, 3.998, 9.771], [-7.948, 3.989, 9.912], [0.057, 4.006, 10.032], [-5.937, 3.952, 11.383], [-2.201, 4.128, 11.413], [2.123, 4.048, 11.425], [1.931, 1.942, 12.907], [-0.02, 3.593, 12.923], [-2.011, 2.028, 12.94], [-2.085, 6.06, 13.208], [-4.035, 4.033, 13.387], [0.005, 5.971, 14.666], [-4.16, 6.116, 14.674], [-6.153, 4.066, 14.838], [-2.016, 4.031, 14.934], [1.926, 3.998, 14.962], [-0.079, 1.976, 15.072], [-4.079, 4.017, 16.804], [-2.07, 6.025, 16.849], [3.939, 3.972, 16.891], [-2.082, 1.978, 16.892], [-0.03, 4.012, 16.892], [1.957, 2.002, 16.9], [-0.061, 1.993, 18.856], [1.95, 4.0, 18.867], [-4.048, 5.979, 18.861], [-6.066, 3.988, 18.854], [-2.093, 4.028, 18.832], [-0.096, 6.049, 18.839], [-4.074, 4.0, 20.82], [-2.066, 6.007, 20.82], [-0.051, 3.992, 20.811], [-2.057, 1.987, 20.814], [1.927, 2.013, 20.834], [3.937, 4.021, 20.833], [-0.072, 2.005, 22.787], [1.938, 4.012, 22.793], [-4.046, 5.985, 22.797], [-6.055, 3.969, 22.798], [-2.088, 4.021, 22.798], [-0.078, 6.022, 22.799]]}, "structure_relaxed_in_r2scan": {"lattice_angstrom": [[4.015, 4.015, 0.0], [-8.029, 4.015, 0.0], [3.876, -1.939, 39.58]], "species": ["Pt", "Pt", "Nb", "Pt", "Pt", "Nb", "Nb", "Nb", "Pt", "Pt", "Pt", "Pt", "Al", "Ga", "As", "As", "Al", "Pt", "Al", "As", "As", "As", "Ga", "Ga", "Ga", "As", "As", "As", "Al", "Al", "Al", "As", "As", "As", "Ga", "Ga", "Ga", "As", "As", "As", "Al", "Al", "Al", "As", "As", "As", "Ga", "Ga", "Ga", "As", "As", "As", "Al", "Al", "Al", "As", "As", "As", "Ga", "Ga", "Ga", "As", "As", "As", "Al", "Pt", "Al", "Al", "Al", "Pt", "Pt", "Pt", "Pt", "Nb", "Nb", "Nb", "Nb", "Pt", "Pt", "Pt", "Pt", "Nb", "Nb", "Pt", "Pt", "Pt", "Pt", "Nb", "Nb", "Pt", "Pt", "Pt", "Pt", "Nb", "Nb", "Pt", "Pt", "Pt", "Pt"], "cartesian_positions_angstrom": [[-1.952, 3.957, -14.862], [0.073, 5.965, -14.818], [0.072, 1.93, -14.805], [-3.944, 5.944, -14.783], [-5.959, 3.951, -14.785], [2.117, 3.912, -14.776], [-1.884, 5.919, -12.947], [-3.952, 3.906, -12.914], [0.077, 3.913, -12.877], [-1.921, 2.005, -12.777], [-3.885, 7.895, -12.643], [-5.846, 5.906, -12.632], [0.135, 1.928, -11.202], [1.953, 4.084, -11.151], [-2.09, 4.09, -10.926], [-5.761, 3.724, -10.875], [-3.99, 6.059, -10.826], [-0.073, 5.719, -10.736], [-2.235, 2.206, -9.18], [0.106, 2.022, -8.636], [-4.514, 6.054, -8.493], [-0.477, 6.027, -8.29], [-3.938, 7.997, -7.197], [-4.005, 4.119, -7.103], [0.069, 4.004, -7.06], [-6.016, 4.025, -5.658], [2.089, 4.02, -5.674], [-1.986, 4.001, -5.665], [-2.007, 6.022, -4.256], [2.007, 2.007, -4.256], [-2.007, 2.007, -4.256], [0.0, 6.022, -2.844], [-4.015, 6.022, -2.844], [0.0, 2.007, -2.844], [-4.015, 4.015, -1.422], [0.0, 0.0, -1.422], [0.0, 4.015, -1.422], [-6.022, 4.015, 0.0], [2.007, 4.015, 0.0], [-2.007, 4.015, 0.0], [-2.007, 6.022, 1.411], [2.007, 2.007, 1.411], [-2.007, 2.007, 1.411], [0.0, 6.022, 2.822], [-4.015, 6.022, 2.822], [0.0, 2.007, 2.822], [-4.015, 4.015, 4.245], [0.0, 0.0, 4.245], [0.0, 4.015, 4.245], [-6.023, 4.02, 5.676], [2.007, 4.024, 5.667], [-2.009, 3.994, 5.672], [-2.002, 6.008, 7.06], [1.982, 2.026, 7.079], [-2.007, 1.996, 7.106], [-4.02, 6.03, 8.455], [-0.013, 5.963, 8.502], [-0.004, 2.024, 8.552], [-4.069, 3.999, 9.808], [-7.956, 3.989, 9.898], [0.058, 4.005, 10.028], [-5.963, 3.944, 11.376], [-2.166, 4.142, 11.395], [2.117, 4.073, 11.403], [1.935, 1.93, 12.872], [0.013, 3.58, 12.949], [-2.001, 2.045, 12.912], [-2.074, 6.068, 13.186], [-4.027, 4.047, 13.372], [0.017, 5.992, 14.641], [-4.157, 6.137, 14.638], [-6.132, 4.062, 14.862], [-2.02, 4.051, 14.938], [1.929, 3.993, 14.959], [-0.098, 1.957, 15.092], [-4.073, 4.018, 16.828], [-2.068, 6.026, 16.875], [3.933, 3.954, 16.87], [-2.091, 1.971, 16.876], [-0.022, 4.005, 16.879], [1.953, 2.001, 16.893], [-0.058, 1.995, 18.86], [1.95, 4.004, 18.873], [-4.056, 5.987, 18.86], [-6.072, 3.989, 18.84], [-2.087, 4.014, 18.824], [-0.087, 6.038, 18.839], [-4.073, 3.995, 20.823], [-2.07, 6.009, 20.819], [-0.054, 3.995, 20.814], [-2.06, 1.99, 20.816], [1.938, 2.002, 20.834], [3.944, 4.014, 20.834], [-0.075, 2.009, 22.783], [1.936, 4.014, 22.782], [-4.041, 5.983, 22.81], [-6.055, 3.972, 22.812], [-2.077, 4.014, 22.805], [-0.075, 6.014, 22.806]]}}, {"contact_face": "(103)", "contact_strains_percent": [1.1, 0.5], "area_angstrom2": 96.7, "formula": "Al24As54Ga24Nb28Pt56", "electron_barrier_eV": 0.58, "hole_barrier_eV": 1.16, "interface_energy_J_per_m2": 1.07, "k_mesh": [4, 2, 1], "largest_force_eV_per_angstrom": 0.08, "relaxation_settled": true, "thickest_mixed_layer_angstrom": 0.0, "contact_atoms": 84, "contact_atoms_over_3.6_angstrom_from_the_semiconductors": 56, "structure_from_the_learned_potential": {"lattice_angstrom": [[8.029, 0.0, 0.0], [0.0, 12.044, 0.0], [-0.008, -0.121, 38.008]], "species": ["Nb", "Nb", "Nb", "Nb", "Pt", "Pt", "Pt", "Pt", "Pt", "Pt", "Pt", "Pt", "Nb", "Pt", "Nb", "Pt", "Nb", "Nb", "Pt", "Pt", "Pt", "Pt", "Pt", "Pt", "As", "As", "As", "As", "As", "As", "Al", "Al", "Al", "Al", "Al", "Al", "As", "As", "As", "As", "As", "As", "Ga", "Ga", "Ga", "Ga", "Ga", "Ga", "As", "As", "As", "As", "As", "As", "Al", "Al", "Al", "Al", "Al", "Al", "As", "As", "As", "As", "As", "As", "Ga", "Ga", "Ga", "Ga", "Ga", "Ga", "As", "As", "As", "As", "As", "As", "Al", "Al", "Al", "Al", "Al", "Al", "As", "As", "As", "As", "As", "As", "Ga", "Ga", "Ga", "Ga", "Ga", "Ga", "As", "As", "As", "As", "As", "As", "Al", "Al", "Al", "Al", "Al", "Al", "As", "As", "As", "As", "As", "As", "Ga", "Ga", "Ga", "Ga", "Ga", "Ga", "As", "As", "As", "As", "As", "As", "Pt", "Pt", "Pt", "Pt", "Pt", "Pt", "Nb", "Nb", "Nb", "Nb", "Pt", "Pt", "Pt", "Pt", "Pt", "Pt", "Pt", "Pt", "Pt", "Pt", "Nb", "Nb", "Nb", "Nb", "Pt", "Pt", "Pt", "Pt", "Nb", "Nb", "Nb", "Nb", "Pt", "Pt", "Pt", "Pt", "Pt", "Pt", "Pt", "Pt", "Nb", "Nb", "Nb", "Nb", "Pt", "Pt", "Pt", "Pt", "Pt", "Pt", "Pt", "Pt", "Nb", "Nb", "Nb", "Nb", "Pt", "Pt", "Pt", "Pt"], "cartesian_positions_angstrom": [[8.036, 10.074, -15.03], [4.021, 10.075, -15.029], [2.014, 4.023, -14.996], [6.028, 4.023, -14.996], [2.013, 0.019, -15.023], [6.028, 0.019, -15.023], [8.037, 2.058, -15.006], [4.023, 2.058, -15.006], [6.029, 8.088, -14.969], [2.014, 8.088, -14.968], [4.021, 6.026, -14.913], [8.036, 6.026, -14.913], [4.02, 0.105, -13.099], [6.032, 10.117, -13.08], [8.034, 0.106, -13.099], [2.015, 10.117, -13.079], [6.028, 6.098, -13.026], [2.014, 6.098, -13.026], [2.017, 1.984, -13.014], [6.032, 1.984, -13.012], [8.033, 4.105, -12.965], [4.018, 4.106, -12.964], [4.02, 8.049, -12.914], [8.035, 8.048, -12.914], [2.012, 4.0, -11.414], [6.027, 4.001, -11.414], [6.028, 8.135, -11.394], [2.013, 8.135, -11.394], [6.025, 11.989, -11.304], [2.011, 11.991, -11.304], [2.013, 6.04, -9.963], [6.024, 2.016, -9.961], [6.027, 6.041, -9.962], [2.009, 2.017, -9.959], [2.011, 10.047, -9.814], [6.025, 10.047, -9.813], [0.005, 6.036, -8.57], [4.02, 6.037, -8.57], [4.018, 2.025, -8.558], [0.002, 2.025, -8.558], [4.017, 10.023, -8.455], [0.003, 10.023, -8.455], [4.017, 4.022, -7.109], [0.002, 4.022, -7.109], [4.017, 0.034, -7.087], [0.002, 0.034, -7.086], [4.016, 8.006, -7.066], [0.002, 8.006, -7.066], [6.024, 0.008, -5.678], [6.024, 4.018, -5.69], [6.024, 8.02, -5.666], [2.01, 0.009, -5.678], [2.01, 4.018, -5.691], [2.009, 8.02, -5.666], [6.022, 10.037, -4.256], [6.022, 2.007, -4.256], [6.022, 6.022, -4.256], [2.007, 10.037, -4.256], [2.007, 2.007, -4.256], [2.007, 6.022, -4.256], [0.0, 10.037, -2.844], [0.0, 2.007, -2.844], [0.0, 6.022, -2.844], [4.015, 10.037, -2.844], [4.015, 2.007, -2.844], [4.015, 6.022, -2.844], [0.0, 0.0, -1.422], [8.029, 4.015, -1.422], [8.029, 8.029, -1.422], [4.015, 12.044, -1.422], [4.015, 4.015, -1.422], [4.015, 8.029, -1.422], [6.022, 0.0, 0.0], [6.022, 4.015, 0.0], [6.022, 8.029, 0.0], [2.007, 0.0, 0.0], [2.007, 4.015, 0.0], [2.007, 8.029, 0.0], [6.022, 10.037, 1.411], [6.022, 2.007, 1.411], [6.022, 6.022, 1.411], [2.007, 10.037, 1.411], [2.007, 2.007, 1.411], [2.007, 6.022, 1.411], [0.0, 10.037, 2.822], [0.0, 2.007, 2.822], [0.0, 6.022, 2.822], [4.015, 10.037, 2.822], [4.015, 2.007, 2.822], [4.015, 6.022, 2.822], [0.0, 0.0, 4.245], [8.029, 4.015, 4.245], [8.029, 8.029, 4.245], [4.015, 12.044, 4.245], [4.015, 4.015, 4.245], [4.015, 8.029, 4.245], [6.023, -0.008, 5.67], [6.022, 4.022, 5.687], [6.022, 8.016, 5.689], [2.008, -0.008, 5.67], [2.008, 4.022, 5.687], [2.008, 8.016, 5.688], [6.022, 1.999, 7.056], [2.006, 1.999, 7.056], [6.02, 10.033, 7.067], [2.005, 10.033, 7.067], [6.02, 6.018, 7.113], [2.004, 6.018, 7.113], [4.013, 2.009, 8.48], [8.028, 2.011, 8.483], [8.026, 10.012, 8.494], [4.011, 10.011, 8.494], [8.025, 6.021, 8.556], [4.011, 6.022, 8.554], [4.014, 12.038, 9.825], [8.029, 12.039, 9.825], [4.016, 3.982, 9.924], [8.031, 3.983, 9.93], [8.03, 8.047, 9.962], [4.015, 8.046, 9.962], [6.021, 12.03, 11.346], [2.006, 12.03, 11.346], [6.019, 3.947, 11.432], [2.009, 3.947, 11.432], [2.005, 8.021, 11.448], [6.02, 8.021, 11.448], [2.007, 10.042, 12.99], [6.022, 10.042, 12.99], [6.022, 1.904, 12.991], [2.008, 1.904, 12.991], [8.029, 3.964, 13.073], [4.014, 3.963, 13.077], [6.022, 5.937, 13.134], [2.008, 5.937, 13.134], [4.014, 11.916, 13.166], [8.028, 11.917, 13.166], [4.013, 7.972, 13.17], [8.028, 7.972, 13.17], [8.028, 5.98, 15.0], [4.013, 5.981, 15.001], [2.007, 12.011, 15.018], [6.022, 12.011, 15.018], [2.006, 3.888, 15.04], [6.021, 3.888, 15.04], [8.028, 9.993, 15.084], [4.014, 9.993, 15.085], [8.029, 1.943, 15.062], [4.014, 1.943, 15.063], [6.02, 8.028, 15.102], [2.006, 8.028, 15.102], [4.013, 7.978, 17.046], [6.021, 1.955, 17.031], [8.028, 7.978, 17.046], [2.006, 1.955, 17.031], [4.013, 3.932, 17.026], [6.021, 9.97, 17.064], [8.028, 3.932, 17.026], [2.006, 9.97, 17.064], [4.013, 11.979, 17.06], [6.02, 5.936, 17.039], [8.027, 11.98, 17.06], [2.005, 5.936, 17.039], [4.013, 9.982, 19.022], [6.021, 3.972, 19.016], [8.028, 9.982, 19.022], [2.006, 3.972, 19.016], [4.013, 5.946, 19.039], [6.02, 11.977, 19.032], [8.028, 5.946, 19.039], [2.006, 11.977, 19.032], [4.013, 1.925, 19.046], [6.02, 7.923, 19.059], [8.028, 1.925, 19.046], [2.006, 7.923, 19.059], [4.012, 11.977, 20.995], [6.02, 5.956, 21.042], [8.027, 11.977, 20.995], [2.006, 5.956, 21.042], [4.012, 7.951, 21.043], [6.02, 1.947, 21.021], [8.027, 7.95, 21.042], [2.006, 1.947, 21.022], [4.013, 3.927, 21.037], [6.02, 9.929, 21.031], [8.028, 3.927, 21.037], [2.006, 9.929, 21.031]]}, "structure_relaxed_in_r2scan": {"lattice_angstrom": [[8.029, 0.0, 0.0], [0.0, 12.044, 0.0], [-0.004, -0.179, 37.966]], "species": ["Nb", "Nb", "Nb", "Nb", "Pt", "Pt", "Pt", "Pt", "Pt", "Pt", "Pt", "Pt", "Nb", "Pt", "Nb", "Pt", "Nb", "Nb", "Pt", "Pt", "Pt", "Pt", "Pt", "Pt", "As", "As", "As", "As", "As", "As", "Al", "Al", "Al", "Al", "Al", "Al", "As", "As", "As", "As", "As", "As", "Ga", "Ga", "Ga", "Ga", "Ga", "Ga", "As", "As", "As", "As", "As", "As", "Al", "Al", "Al", "Al", "Al", "Al", "As", "As", "As", "As", "As", "As", "Ga", "Ga", "Ga", "Ga", "Ga", "Ga", "As", "As", "As", "As", "As", "As", "Al", "Al", "Al", "Al", "Al", "Al", "As", "As", "As", "As", "As", "As", "Ga", "Ga", "Ga", "Ga", "Ga", "Ga", "As", "As", "As", "As", "As", "As", "Al", "Al", "Al", "Al", "Al", "Al", "As", "As", "As", "As", "As", "As", "Ga", "Ga", "Ga", "Ga", "Ga", "Ga", "As", "As", "As", "As", "As", "As", "Pt", "Pt", "Pt", "Pt", "Pt", "Pt", "Nb", "Nb", "Nb", "Nb", "Pt", "Pt", "Pt", "Pt", "Pt", "Pt", "Pt", "Pt", "Pt", "Pt", "Nb", "Nb", "Nb", "Nb", "Pt", "Pt", "Pt", "Pt", "Nb", "Nb", "Nb", "Nb", "Pt", "Pt", "Pt", "Pt", "Pt", "Pt", "Pt", "Pt", "Nb", "Nb", "Nb", "Nb", "Pt", "Pt", "Pt", "Pt", "Pt", "Pt", "Pt", "Pt", "Nb", "Nb", "Nb", "Nb", "Pt", "Pt", "Pt", "Pt"], "cartesian_positions_angstrom": [[8.033, 10.101, -15.007], [4.019, 10.101, -15.007], [2.011, 4.023, -14.992], [6.026, 4.023, -14.992], [2.011, 0.028, -15.026], [6.026, 0.028, -15.026], [8.033, 2.03, -15.001], [4.019, 2.03, -15.001], [6.026, 8.093, -14.968], [2.011, 8.093, -14.968], [4.018, 6.033, -14.932], [8.033, 6.033, -14.932], [4.018, 0.065, -13.096], [6.026, 10.115, -13.093], [8.033, 0.065, -13.096], [2.011, 10.115, -13.093], [6.025, 6.099, -13.069], [2.01, 6.099, -13.069], [2.011, 1.983, -13.041], [6.026, 1.983, -13.04], [8.033, 4.127, -12.969], [4.018, 4.127, -12.969], [4.019, 8.061, -12.926], [8.033, 8.061, -12.926], [2.01, 3.989, -11.414], [6.025, 3.989, -11.414], [6.026, 8.132, -11.383], [2.011, 8.132, -11.383], [6.025, 12.0, -11.294], [2.01, 12.001, -11.294], [2.01, 6.029, -9.982], [6.023, 2.024, -9.954], [6.024, 6.03, -9.982], [2.008, 2.024, -9.954], [2.009, 10.047, -9.842], [6.024, 10.046, -9.842], [0.002, 6.024, -8.562], [4.017, 6.024, -8.562], [4.016, 2.017, -8.539], [0.001, 2.017, -8.539], [4.016, 10.026, -8.462], [0.002, 10.026, -8.462], [4.016, 4.019, -7.117], [0.001, 4.019, -7.117], [4.016, 0.024, -7.091], [0.001, 0.024, -7.091], [4.016, 8.002, -7.086], [0.002, 8.002, -7.086], [6.023, 0.005, -5.668], [6.023, 4.019, -5.683], [6.023, 8.02, -5.667], [2.008, 0.005, -5.668], [2.008, 4.019, -5.683], [2.009, 8.02, -5.667], [6.022, 10.037, -4.256], [6.022, 2.007, -4.256], [6.022, 6.022, -4.256], [2.007, 10.037, -4.256], [2.007, 2.007, -4.256], [2.007, 6.022, -4.256], [0.0, 10.037, -2.844], [0.0, 2.007, -2.844], [0.0, 6.022, -2.844], [4.015, 10.037, -2.844], [4.015, 2.007, -2.844], [4.015, 6.022, -2.844], [0.0, 0.0, -1.422], [8.029, 4.015, -1.422], [8.029, 8.029, -1.422], [4.015, 12.044, -1.422], [4.015, 4.015, -1.422], [4.015, 8.029, -1.422], [6.022, 0.0, 0.0], [6.022, 4.015, 0.0], [6.022, 8.029, 0.0], [2.007, 0.0, 0.0], [2.007, 4.015, 0.0], [2.007, 8.029, 0.0], [6.022, 10.037, 1.411], [6.022, 2.007, 1.411], [6.022, 6.022, 1.411], [2.007, 10.037, 1.411], [2.007, 2.007, 1.411], [2.007, 6.022, 1.411], [0.0, 10.037, 2.822], [0.0, 2.007, 2.822], [0.0, 6.022, 2.822], [4.015, 10.037, 2.822], [4.015, 2.007, 2.822], [4.015, 6.022, 2.822], [0.0, 0.0, 4.245], [8.029, 4.015, 4.245], [8.029, 8.029, 4.245], [4.015, 12.044, 4.245], [4.015, 4.015, 4.245], [4.015, 8.029, 4.245], [6.022, -0.003, 5.654], [6.022, 4.027, 5.669], [6.022, 8.02, 5.669], [2.007, -0.003, 5.654], [2.007, 4.027, 5.669], [2.007, 8.02, 5.669], [6.022, 2.005, 7.065], [2.007, 2.005, 7.065], [6.022, 10.038, 7.073], [2.007, 10.038, 7.073], [6.022, 6.025, 7.118], [2.007, 6.025, 7.118], [4.014, 2.015, 8.474], [8.029, 2.015, 8.474], [8.029, 10.034, 8.488], [4.014, 10.034, 8.488], [8.029, 6.033, 8.535], [4.014, 6.034, 8.535], [4.014, 12.053, 9.854], [8.029, 12.053, 9.854], [4.014, 3.997, 9.937], [8.029, 3.997, 9.939], [8.029, 8.061, 9.958], [4.014, 8.061, 9.958], [6.022, 12.038, 11.34], [2.007, 12.038, 11.34], [6.021, 3.968, 11.438], [2.008, 3.968, 11.438], [2.007, 7.984, 11.426], [6.022, 7.984, 11.426], [2.007, 10.03, 12.967], [6.021, 10.03, 12.967], [6.022, 1.928, 12.993], [2.007, 1.928, 12.993], [8.029, 3.996, 13.154], [4.014, 3.996, 13.154], [6.022, 5.969, 13.182], [2.007, 5.969, 13.182], [4.014, 11.96, 13.208], [8.029, 11.96, 13.208], [4.014, 7.958, 13.189], [8.029, 7.958, 13.189], [8.029, 5.99, 15.042], [4.014, 5.99, 15.042], [2.007, 12.029, 15.024], [6.022, 12.029, 15.024], [2.007, 3.903, 15.073], [6.022, 3.903, 15.073], [8.029, 10.022, 15.074], [4.014, 10.021, 15.074], [8.029, 1.957, 15.066], [4.014, 1.957, 15.066], [6.022, 8.039, 15.118], [2.007, 8.039, 15.118], [4.014, 7.984, 17.044], [6.022, 1.948, 17.039], [8.029, 7.984, 17.044], [2.007, 1.948, 17.039], [4.014, 3.921, 17.021], [6.022, 9.963, 17.052], [8.029, 3.921, 17.021], [2.007, 9.963, 17.052], [4.014, 11.977, 17.061], [6.021, 5.949, 17.063], [8.029, 11.977, 17.061], [2.007, 5.949, 17.063], [4.014, 9.963, 19.008], [6.022, 3.951, 19.011], [8.029, 9.963, 19.007], [2.007, 3.951, 19.011], [4.014, 5.93, 19.023], [6.021, 11.963, 19.019], [8.029, 5.93, 19.023], [2.007, 11.963, 19.019], [4.014, 1.916, 19.04], [6.021, 7.92, 19.051], [8.029, 1.916, 19.04], [2.007, 7.92, 19.051], [4.014, 11.934, 20.958], [6.021, 5.918, 20.997], [8.029, 11.934, 20.958], [2.007, 5.918, 20.997], [4.014, 7.926, 21.033], [6.022, 1.918, 21.011], [8.029, 7.926, 21.033], [2.007, 1.918, 21.011], [4.014, 3.89, 21.026], [6.022, 9.896, 21.012], [8.029, 3.89, 21.026], [2.007, 9.896, 21.012]]}}], "notes_on_the_results": {"notes": ["in cell 4 the two interfaces together are rich in the semiconductor's anions, as the search could choose among a face's endings and add atoms; a real contact with fewer to draw on could have another barrier", "in 1 of its 4 cells the two crystals have mixed, so the interface isn't abrupt: the barrier there is that of the mixed layer found, and not of the contact's own crystal and face, and the interface energy includes the heat of that reaction, as far as this thin cell and short search let it go", "the search could add or remove atoms at the chemical potentials given, as if from a reservoir, and the interface energy includes what that gained; had the two crystals been their only source, with pure elements left over or the alloy's proportions shifted, the same cells would give 1.65 J/m², or less if those elements reacted in turn", "along (001) this ordered alloy is a stack of pure planes, and the search tried only three of each face's four endings, so which parent compound's layer meets the contact, and a surplus of up to a plane, may come from that limit or from only a slight preference"]}, "run_times": ["structure search with the learned potential PET-MAD, 8 runs (99 to 199 atoms): 435 to 964 s each on 16 vCPUs (AMD EPYC, Intel Xeon).", "r²SCAN relaxation in our DFT code, 3 runs (99 to 186 atoms): 147 to 241 s each on 16 vCPUs (AMD EPYC).", "r²SCAN single point in our DFT code (138 atoms): 1,255 s on 16 vCPUs (Intel Xeon).", "r²SCAN relaxation in our DFT code (199 atoms): 310 s on 60 vCPUs (AMD EPYC).", "r²SCAN single point in our DFT code, 2 runs (186 to 199 atoms): 152 to 209 s each on 60 vCPUs (AMD EPYC, Intel Xeon).", "r²SCAN single point in our DFT code (99 atoms): 243 s on 16 vCPUs (AMD EPYC)."]}